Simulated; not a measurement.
{"formula": "LaNi4Pt", "space_group": "Cmmm", "property": "optical response and colour of a metal", "method": {"name": "r²SCAN", "program": "dft", "known_error": "In our tests on 21 metals, its reflectance near 633 nm missed the measured one by 4 percentage points in the median, but by 19 to 28 in copper, TiN and AuAl₂, and in an earlier test by 38 in VN."}, "notes": ["The spectrum is that of independent particles, without local fields or spin–orbit coupling. The free electrons' damping isn't calculated, but taken as 0.1 eV. The transitions between bands are smeared by 0.1 eV, and their lifetimes, which would smooth peaks and dips, are left out.", "A reflectance is a flat surface's at normal incidence, and the colour is that of its mirror reflection in daylight. They and ε are means over polarisations. The film is free-standing and has that mean ε, and the sunlight is AM1.5G. The sphere is far smaller than the wavelength, and a value for a range is a mean over photon energy.", "These are the figures of the magnetic order that is given, and can change much with that order. The plasma energy and colour can be far off if the moments are false. r²SCAN misplaces the f levels of La, so the transitions from or to them are unreliable.", "The lowest plasmon is taken as the first energy at which ε₁ rises through zero with an ε₂ under 2, or under 5 if that zero is sharp. The strongest peak of energy loss can lie far higher. Over 8 eV ε₁ often grazes zero, so the plasmon can be many eV wide, and another zero could have counted. Its energy hasn't been tested against measurement.", "The remaining notes are on the crystal's structure and ground state.", "r²SCAN can give a metal moments that are too large, or that the real one lacks, and can choose the wrong order."], "values": {"unscreened_plasma_energy_of_free_electrons_eV": 3.98, "least_unscreened_plasma_energy_over_polarisations_eV": 3.78, "polarisation_of_plasmon_and_onset": "along c", "lowest_plasmon_eV": 23.35, "interband_onset_eV": null, "reflectance_percent": {"450 nm": 57, "550 nm": 59, "633 nm": 62, "650 nm": 62}, "permittivity_at_633_nm": {"ε1": -5.6, "ε2": 25}, "interband_ε2": {"0.5 eV": 61, "0.75 eV": 41, "1 eV": 40, "1.25 eV": 36, "1.5 eV": 32, "2 eV": 23, "3 eV": 13, "5 eV": 7.0}, "plasmonic_quality_−ε1/ε2_at_633_nm": 0.23, "colour_CIELAB": {"L*": 81, "a*": 1, "b*": 2, "C*": 2}, "sunlight_absorbed_by_an_opaque_piece_percent": 38, "daylight_through_a_10_nm_film_percent": 20, "width_of_hyperbolic_range_eV": 0.0, "absorption_of_a_small_sphere_in_water_um2_per_um3": {"400 to 700 nm": 15, "700 to 1350 nm": 4.0}, "mean_interband_ε2_from_800_to_2500_nm": 40}, "structure": {"cell": {"a": 4.904, "b": 9.097, "c": 4.004}, "sites": [["La", "2a", 0, 0, 0], ["Ni", "4f", 0.25, 0.25, 0.5], ["Ni", "4i", 0, 0.3163, 0], ["Pt", "2c", 0.5, 0, 0.5]], "relaxed_in": "r²SCAN", "starting_structure": "a calculated one from the Materials Project"}, "ground_state": {"method": "r²SCAN", "program": "dft", "energy_above_hull_meV_per_atom": 0, "magnetic_order": "ferromagnetic"}, "notes_on_the_results": {"notes": ["The free electrons' plasma energy is 3.98 eV (3.8 along a, 3.8 along b and 4.3 along c). The plasmon is given for light polarised along c, where the crystal conducts best. That polarisation's ε₁ first rises through zero at 8.19 eV, but with an ε₂ of 2.3 that is too damped to count as a plasmon. With such a loss a zero counts only if its width is under a fifth of its energy, and this one's width is 3.93 eV. The lowest zero that is sharp, or has little loss, is the plasmon at 23.35 eV.", "For light polarised along c, the ε₂ of the transitions between bands is already over 1 at 0.3 eV, the lowest energy that is looked at, so no onset is given. A clear window, in which it stays under 1 just above the plasmon, is looked for only where the plasmon lies under 5 eV.", "At 633 nm, depending on the polarisation, it reflects 58% along a, 63% along b and 64% along c, a contrast of 6 points.", "The absorption of a small sphere of it in water has no strong, clear peak between 0.5 and 5 eV, but rises to 75 μm² per μm³ by 5 eV. The sphere's plasmon needs ε₁ near −3.5 and a small ε₂.", "From 0.80 eV to 1.76 eV, ε₁ is negative for one polarisation and positive for another. But to count as hyperbolic it has to be larger in size than ε₂ in both, and no such range is 0.05 eV wide. Within that stretch it comes nearest at 1.40 eV, where ε is 6.5 + 29i along a, 6.4 + 38i along b and −17 + 36i along c."]}, "run_times": {"this_property": ["r²SCAN single point with independent-particle optics (6 atoms, 960 k-points, 240-point k-mesh for the optics, 117 bands, k·p interpolation between the k-points, spin-polarised): 2.5 min on 4 vCPUs (AMD EPYC)."]}}